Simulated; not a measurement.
{"formula": "Co2Al9", "space_group": "P2_1/c", "property": "core-level binding energy in X-ray photoemission", "of": {"line": "Co 2p3/2"}, "method": {"name": "HSE06 without the valence electrons' spin–orbit coupling, with a core electron lifted to the Fermi level on one atom in a supercell of 44 atoms, and the valence electrons relaxed (ΔSCF)", "program": "dft", "known_error": "In our tests without moments, this calculation in HSE06 put 15 measured lines of elements past Ti too low by 0.4 to 2.8 eV, so only differences between one element's crystals should be set against measurements."}, "notes": ["The energies are the calculation's own, with no measured line to set their scale. In the supercell, the DFT code's search for a lower state of the electrons was off. Satellites, vibrations and surfaces are left out."], "structure": {"cell": {"a": 6.144, "b": 6.234, "c": 8.473, "beta": 95.11}, "sites": [["Co", "4e", 0.2636, 0.1179, 0.8335], ["Al", "2a", 0, 0, 0], ["Al", "4e", 0.0874, 0.71, 0.2296], ["Al", "4e", 0.216, 0.1141, 0.5435], ["Al", "4e", 0.3905, 0.6915, 0.4972], ["Al", "4e", 0.4068, 0.0362, 0.267]], "relaxed_in": "r²SCAN", "starting_structure": "a calculated one from the Materials Project"}, "values": {"binding_energy_from_the_fermi_level_eV": 776.43, "counted_from": "the Fermi level"}, "ground_state": {"method": "r²SCAN", "program": "dft", "energy_above_hull_meV_per_atom": 0, "magnetic_order": "none"}, "notes_on_the_results": {"notes": ["The same calculation in plain r²SCAN gives 781.32 eV. Part of that difference is the core's own, and alike in all of the element's crystals."]}, "run_times": {"this_property": ["HSE06 single point (22 atoms, 72 k-points): 16 min on 16 vCPUs (AMD EPYC).", "HSE06 ΔSCF core-level binding energy from a ground state and a spin-polarised core-hole run (44 atoms, 36 k-points): 55 min on 32 vCPUs (Intel Xeon).", "r²SCAN single point (22 atoms, 72 k-points): 17 s on 4 vCPUs (AMD EPYC).", "r²SCAN ΔSCF core-level binding energy from a ground state and a spin-polarised core-hole run (44 atoms, 36 k-points): 2.3 min on 16 vCPUs (AMD EPYC).", "Together these used 34 vCPU-hours."]}}